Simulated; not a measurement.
{"formula": "La2RhIn6Sn2", "space_group": "P4/mmm", "property": "orbital make-up of the electronic states", "method": {"name": "r²SCAN, with Löwdin's projections of the states", "program": "our DFT code", "known_error": "In our tests on 61 crystals, our DFT code and VASP agreed within 0.05 eV on a centre and 1 point on a share nine times in ten, but another choice of orbitals often changes a share by 10 to 60% of itself, and typically moves a centre by 0.1 eV, or by 0.3 for an early metal's d and 0.7 for a metal's p."}, "notes": ["Our DFT code projects the states on free atoms' orbitals, made orthogonal by Löwdin's method, and our own script averages over energy, so counts and shares are approximate.", "A shell's centre is the mean energy of the middle 80% of its filled states, over all its element's atoms, and its marks are the means around their 10% and 90% points. Its count includes its share of the bonds, so a formally empty shell has one too.", "Energies are from the Fermi level, and states are counted down to −12 eV, or −17 for La 5d, In 5s, In 5p, Sn 5s and Sn 5p. A shell may have gaps between its marks, so its centre is a mean and needn't be a level. Weight in a distant band can pull a mark far out, and the centre too.", "Densities of states are of both spins, and are converged to about 5%, except beside narrow peaks and in dips. Those at the Fermi level are averaged over about 0.1 eV, so beside a steep edge they take in its tail.", "The rest of the states lies in shells that aren't named, such as most elements' outer s, or in no orbital, as between the atoms. Most metals' empty p shells aren't projected on, so their neighbours' counts and shares take in part of that weight.", "The d shell of La is wide enough to take in part of the neighbours' states, so its weight in the filled states and at the Fermi level can be too high.", "The f shell of La is empty in the free atom, so its count is mixed in from other states, and its weight in the filled states and at the Fermi level depends much on the projection.", "These states are calculated without spin–orbit coupling, which would split In 5p and Sn 5p."], "values": {"filled_shells": {"La 5d": {"electrons_per_atom": 2.5, "centre_eV": -2.52, "lower_mark_eV": -6.5, "upper_mark_eV": -0.5}, "La 4f": {"electrons_per_atom": 0.2, "centre_eV": -1.14, "lower_mark_eV": -4.0, "upper_mark_eV": -0.1}, "Rh 4d": {"electrons_per_atom": 8.4, "centre_eV": -2.46, "lower_mark_eV": -4.0, "upper_mark_eV": -1.3}, "In 5s": {"electrons_per_atom": 1.2, "centre_eV": -5.47, "lower_mark_eV": -8.2, "upper_mark_eV": -1.9}, "In 5p": {"electrons_per_atom": 1.8, "centre_eV": -3.09, "lower_mark_eV": -7.4, "upper_mark_eV": -0.7}, "Sn 5s": {"electrons_per_atom": 1.4, "centre_eV": -7.14, "lower_mark_eV": -8.8, "upper_mark_eV": -3.4}, "Sn 5p": {"electrons_per_atom": 2.5, "centre_eV": -2.52, "lower_mark_eV": -6.0, "upper_mark_eV": -0.7}}, "states_at_the_fermi_level_per_eV_per_atom": 0.38, "mean_states_per_eV_per_atom_in_ranges_from_the_fermi_level": {"−1.5 to 0 eV": 0.45, "−0.3 to 0 eV": 0.4, "0 to 0.3 eV": 0.51, "0 to 1.5 eV": 0.5}, "shares_at_the_fermi_level_percent": {"In 5p": 33, "La 5d": 19, "Sn 5p": 16, "In 5s": 9, "Rh 4d": 9, "La 4f": 7, "Sn 5s": 3, "the rest": 3}, "states_at_the_fermi_level_per_eV_per_atom_of_its_element": {"La 5d": 0.39, "La 4f": 0.15, "Rh 4d": 0.38, "In 5s": 0.064, "In 5p": 0.24, "Sn 5s": 0.065, "Sn 5p": 0.35}}, "structure": {"cell": {"a": 4.717, "c": 12.569}, "sites": [["La", "2g", 0, 0, 0.305], ["Rh", "1a", 0, 0, 0], ["In", "2e", 0, 0.5, 0.5], ["In", "4i", 0, 0.5, 0.1164], ["Sn", "2h", 0.5, 0.5, 0.3047]], "relaxed_in": "r²SCAN", "starting_structure": "a calculated one, made by putting other elements into a structure from the Materials Project or the Crystallography Open Database and relaxing it with the learned potential PET-OMat"}, "ground_state": {"method": "r²SCAN", "program": "our DFT code", "energy_above_hull_meV_per_atom": 2, "magnetic_order": "none"}, "notes_on_the_results": {"notes": ["Within 1.5 eV of the Fermi level the density of states, per eV and atom and averaged over about 0.1 eV, is highest (0.69) at +1.45 eV. Within 1.5 eV of the Fermi level it is lowest (0.36) at +1.00 eV."]}, "run_times": {"this_property": ["Our DFT code, r²SCAN single point with density of states (11 atoms, 192 k-points, 1,176-point k-mesh for the density of states): 23 s on 16 vCPUs (AMD EPYC)."]}}